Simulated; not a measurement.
{"formula": "CrCo2Zn", "space_group": "P4/mmm", "property": "magnetic ground state among collinear orders", "method": {"name": "r²SCAN", "program": "dft", "known_error": "On metals of V to Ni other than oxides and halides in our tests, it told rightly whether a magnet has a net moment or is an antiferromagnet in 82 of 96, made strong magnets' net moments 14% too large on average, and gave moments to 13 of 22 that have no magnetic order. Its competing phases and elements may have used any of our builds. Put on one zero, their energies agreed within 0.13 meV per atom in nine of ten, but about one magnetic run in fifty ended in another state."}, "notes": ["The moments are spins alone, and a site's is that within a sphere whose radius is about 0.4 of its atom's shortest bond.", "r²SCAN puts the magnetic metals Cr, Fe and Co too low in energy beside many of their compounds, so one that has been made can seem unstable, most of all where that element is among its competing phases.", "Plain r²SCAN's moments in the antiferromagnetic metals that we tested were about right where the measured ones are large, but 1 to 2 μB too high where those are about 2 μB or less. Plain r²SCAN also gives moments, small or large, to many metals that have no magnetic order."], "caution": "Some of these results are doubtful; see the notes after them.", "structure": {"cell": {"a": 2.82, "c": 5.834}, "sites": [["Cr", "1a", 0, 0, 0], ["Co", "2h", 0.5, 0.5, 0.2359], ["Zn", "1b", 0, 0, 0.5]], "relaxed_in": "r²SCAN", "starting_structure": "a calculated one from the Alexandria database"}, "values": {"magnetic_order": "antiferromagnetic", "kind_of_order_is_decided_in_this_method": true, "net_moment_μB_per_formula_unit": 0.0, "site_moments_μB": {"Cr": [1.51, -1.51], "Co": [1.39, -1.39]}, "list_of_orders": [{"order": "the ground state's order (spins opposed in 1/4 of the Co–Cr pairs at 2.41 Å, none of the Co–Co pairs at 2.73 Å and none at 3.10 Å)", "energy_meV_per_magnetic_atom": -22}, {"order": "parallel spins (1.1 μB on Cr)", "energy_meV_per_magnetic_atom": 0}, {"order": "spins opposed in half of the Co–Cr pairs at 2.41 Å, none of the Co–Co pairs at 2.73 Å and none at 3.10 Å", "energy_meV_per_magnetic_atom": 4.6}, {"order": "Co opposed to Cr (spins opposed in all of the Co–Cr pairs at 2.41 Å, none of the Co–Co pairs at 2.73 Å and none at 3.10 Å) (1.1 μB on Co)", "energy_meV_per_magnetic_atom": 134}]}, "ground_state": {"method": "r²SCAN", "program": "dft", "energy_above_hull_meV_per_atom": 151}, "notes_on_the_results": {"notes": ["By their coarse meshes of k-points, the list's energies can be several meV off.", "The crystal's relaxation began in space group Pmmm with 4 atoms in the primitive cell, and ended within 0.03 Å of the higher symmetry of space group P4/mmm.", "Spins are opposed in 1/4 of the Co–Cr pairs at 2.42 Å and in none of the Co–Co pairs at 2.75 Å. The spins form (110) layers 2.0 Å apart, two up and two down.", "This is the lowest state found from 26 collinear starts. The list's distances and energies, per Cr or Co atom, are from rougher runs with fewer k-points, on the structure relaxed from parallel spins. With the two compared states relaxed and with the full k-points, this state lies 32 meV per Cr or Co atom below parallel spins. The list leaves out further states, from +7.7 up.", "In its magnetic order, a distortion strains the crystal by up to 0.6% and shifts atoms by up to 0.05 Å, which is averaged out in the structure that is given."]}}